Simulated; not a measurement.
{"formula": "BaAgPdF6", "space_group": "P1", "property": "lattice thermal conductivity", "of": {"temperature_K": 600}, "method": {"name": "the phonons' Boltzmann equation with three-phonon, four-phonon and isotope scattering but none by spins, and wave-like tunnelling between branches, on forces from r²SCAN", "program": "The DFT code, phono3py 4.13 and FourPhonon 1.3, with our own scripts for the force constants", "known_error": "In our tests near 300 K, some in PBEsol, crystals that were too anharmonic for this method or had imaginary modes came out at 0.3 to 4 times the measured value."}, "notes": ["The crystal is taken as perfectly ordered, and any mixing of its elements on one kind of site, as in a solid solution, would usually lower the conductivity, and greatly if their masses differ widely.", "The forces are those of the antiferromagnetic state that was calculated, at 0 K. Heat that the spins carry is left out, and so is their scattering of phonons. That scattering would lower the lattice's part, above all where the spins are disordered. In our test at 300 K, MnF₂, MnO and MnTe, and NiO and Fe₂O₃ with a U, came out at 0.7 to 1.4 times their measured conductivities, but Cr₂O₃ at 3.4 times.", "Wavevectors q are in the reciprocal axes of the conventional cell.", "The remaining notes are on the crystal's structure and ground state.", "r²SCAN can choose the wrong magnetic order, or give one to a crystal that really has none."], "caution": "Some of these results are doubtful; see the notes after them.", "values": {"conductivity_W_per_m_K": null}, "structure": {"cell": {"a": 4.39, "b": 5.641, "c": 5.853, "alpha": 62.23, "beta": 89.82, "gamma": 90.1}, "sites": [["Ag", "1a", 0, 0, 0], ["Ba", "1a", 0.4363, 0.3428, 0.3136], ["Pd", "1a", 0.7182, 0.6737, 0.6563], ["F", "1a", 0.4748, 0.8888, 0.2895], ["F", "1a", 0.4758, 0.7973, 0.8618], ["F", "1a", 0.4789, 0.3432, 0.7719], ["F", "1a", 0.9472, 0.0093, 0.5568], ["F", "1a", 0.9498, 0.5609, 0.4343], ["F", "1a", 0.9467, 0.4179, 0.0245]], "relaxed_in": "r²SCAN", "starting_structure": "a calculated one from the Alexandria database"}, "ground_state": {"method": "r²SCAN", "program": "dft", "energy_above_hull_meV_per_atom": 20, "magnetic_order": "antiferromagnetic"}, "notes_on_the_results": {"notes": ["The conductivity isn't settled, since in displacements as large as thermal motion's at 600 K the cubic forces are 31.6% of the harmonic ones, and we trust force constants of the lattice at rest only up to 30%. The fitted force constants give no imaginary phonon.", "Its phonons' widths are on average 33.9% of their frequencies, counting none as over 100%, where we trust this perturbation theory only up to 8%. Without four-phonon scattering, whose calculated rates are unsure once they are so high, the mean width would be 16.0%. The solution itself came to 0.51 W/(m K), as a mean over directions. That and the figures below may be far off, and count as no values. In our tests, crystals that were too anharmonic mostly came out at 0.4 to 0.9 times their measured conductivities, but CuI at 4 times. The force constants were fitted to the forces in 142 randomly displaced supercells, with Born charges found by perturbation theory with PBEsol+U, on the crystal as relaxed in that, with a U of 3.5 eV on Pd.", "By direction, the solution came to 0.48 W/(m K) along a, 0.57 along b and 0.52 along c, and its principal values are 0.41, 0.54 and 0.58. The lowest lies 44° from the normal to a and b.", "The heat capacity is 2.82 MJ/(m³ K). In displacements as large as classical thermal motion's, the cubic forces are 32% of the harmonic ones. The strongest bonds set that figure, which says little of a loosely held atom. Over all the modes, most of which carry little heat, the phonons' widths are on average 33.9% of their frequencies, and would be 16.0% without four-phonon scattering. Four-phonon collisions make 45% of the scattering of those that carry the heat.", "Half of the heat is carried by phonons below 132 cm⁻¹, and nine tenths below 517, in a spectrum that reaches 554 and whose widest gap runs from 399 to 475. Half is carried by free paths of over 0.18 nm, in modes that hold 6.4% of the heat capacity. Half is carried by phonons that are faster than 1.2 km/s, and half by those that live longer than 0.17 ps. These medians follow whichever modes still carry the heat, so more scattering can raise them.", "By frequency, in steps of 100 cm⁻¹ from zero, the shares of the heat are 45, 13, 13, 15, 1 and 12%. By branch, counted from the lowest at each wavevector, the first 6 carry 10, 19, 4, 6, 2 and 2%, and the other 21 together 57%.", "These are the 8 modes with the largest shares of the heat on this mesh of 1,053 wavevectors, each with its number of equivalent wavevectors, its frequency, speed and lifetime, and their joint share: branch 2 at q = (0, 1/9, 0), ×2, 14 cm⁻¹, 1.9 km/s, 3.8 ps, 1.9%; branch 1 at q = (1/13, 0, 0), ×2, 10 cm⁻¹, 2.0 km/s, 3.7 ps, 1.7%; branch 2 at q = (1/13, 0, 0), ×2, 12 cm⁻¹, 2.0 km/s, 2.6 ps, 1.2%; branch 1 at q = (0, 0, 1/9), ×2, 12 cm⁻¹, 1.9 km/s, 2.1 ps, 1.0%; branch 2 at q = (−1/13, 1/9, 1/9), ×2, 19 cm⁻¹, 1.8 km/s, 2.5 ps, 1.0%; branch 1 at q = (1/13, 0, −1/9), ×2, 15 cm⁻¹, 2.0 km/s, 1.8 ps, 0.8%; branch 1 at q = (1/13, 1/9, 0), ×2, 15 cm⁻¹, 1.7 km/s, 2.3 ps, 0.8%; branch 2 at q = (1/13, 0, 1/9), ×2, 17 cm⁻¹, 1.9 km/s, 2.0 ps, 0.8%. The modes nearest Γ also stand for the longer waves that the mesh misses, so their shares, and those of the lowest frequencies, depend on the mesh. The four-phonon rates are sampled at random, so the lifetime and share of a mode that is scattered mostly that way can be far off.", "It would be 24% higher without four-phonon scattering, the same with one isotope of each element, and the same by relaxation times, which treat every collision as resisting the flow. Tunnelling between modes gives 84% of it, or 0.43 W/(m K), which is left out of the shares of the heat above. In grains of 100 nm, whose walls scatter every phonon, it is 0.51 W/(m K), or 100% as much. That includes 0.43 W/(m K) of tunnelling, which was calculated again with the walls' scattering added to the modes' widths. Of the heat in those grains, tunnelling aside, half is carried below 134 cm⁻¹ and nine tenths below 517, and the lowest three branches carry 32%. With tunnelling, the conductivity within such a grain is 0.48 W/(m K) along a, 0.57 along b and 0.51 along c. Tunnelling isn't calculated again for the mean values without four-phonon scattering and with one isotope of each element, but is held at 0.43 W/(m K).", "By the fitted force constants, the lowest optical mode at Γ is 33 cm⁻¹, moving the atoms mostly along a, with 76% of its kinetic energy on Ag and 11% on F; and the lowest mode of the waves that double the cell, at q = (0, 0, 1/2), is 27 cm⁻¹, moving the atoms mostly along a, with 94% of its kinetic energy on Ag. Under 40 cm⁻¹ the fit can be off by tens of cm⁻¹, and can hide a weak instability. A mode can be low because its atoms are heavy, so these shares needn't show which atom is held most loosely.", "At 600 K its phonons are strongly damped. Heat then also shifts their frequencies, which is left out, and can change the value by a third or more.", "A separate calculation of its harmonic spectrum, by frozen waves, found no imaginary mode at its own wavevectors.", "The remaining notes are on the crystal's structure and ground state.", "Without a U, the gap in r²SCAN of a compound with moments on an open d shell can be several times too narrow."]}, "run_times": {"this_property": ["Drawing of randomly displaced supercells: 3 s on 4 vCPUs (AMD EPYC).", "r²SCAN single point, 146 runs (spin-polarised): from 14 s (54 atoms, 12 k-points) to 2.2 min (90 atoms, 12 k-points) on 16 vCPUs, summing to 2.0 h.", "PBEsol+U single point, 4 runs (18 atoms, spin-polarised): from 21 s (24 k-points, light settings) to 36 s (40 k-points) on 4 vCPUs (Intel Xeon), summing to 2.0 min.", "PBEsol+U single point (18 atoms, 160 k-points, spin-polarised): 52 s on 16 vCPUs (Intel Xeon).", "PBEsol+U search for the lowest filling of the orbitals, 2 runs (18 atoms, 12 k-points, spin-polarised, light settings): 11 to 18 s each on 4 vCPUs (Intel Xeon).", "PBEsol+U relaxation (18 atoms, 40 k-points, spin-polarised, 9 steps): 23 s on 16 vCPUs (Intel Xeon).", "PBEsol+U single point with band energies, 3 runs (18 atoms, 160 k-points, spin-polarised): from 24 s (bands at 44 k-points) to 67 s (bands at 127 k-points) on 16 vCPUs, summing to 2.0 min.", "PBEsol+U DFPT permittivity and Born charges with their ground state (18 atoms, 80 k-points, further k-points of its own for the field's response, spin-polarised): 51 s on 16 vCPUs (Intel Xeon).", "phono3py and FourPhonon, phonon Boltzmann transport with three-phonon scattering and randomly sampled four-phonon processes, after a fit of force constants to given forces (9 atoms, 1,053 three-phonon q-points): 13 min on 16 vCPUs (AMD EPYC).", "Together these used 37 vCPU-hours."]}}